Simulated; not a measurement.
{"formula": "Ag3Zn2Ga2", "space_group": "C2/m", "property": "relaxed structure and formation energy", "method": {"name": "r²SCAN", "program": "dft", "known_error": "On alloys and other crystals with few anions or none in our tests, it missed measured formation enthalpies by 0.05 eV per atom and volumes by 1.5% on average. Its competing phases and elements may have used any of our builds. Put on one zero, their energies agreed within 0.13 meV per atom in nine of ten, but about one magnetic run in fifty ended in another state."}, "notes": ["The hull is built from a list of measured and predicted phases of these elements, in the same method. Most of those were relaxed by a learned potential and then loosely by DFT, which in a few left the potential's cell as it was.", "In our tests the cohesive energies of 22 transition metals missed by 0.4 eV per atom on average, and a compound carries its elements' errors in proportion.", "The states at the Fermi level are averaged over about 0.1 eV.", "A label such as Ag1 counts that element's sites, in the structure's order.", "The formation energy is relative to fcc Ag, hcp Zn and α-Ga.", "Our list of phases has no other structure of this formula, so none was compared."], "structure": {"cell": {"a": 11.868, "b": 3.082, "c": 6.722, "beta": 112.17}, "sites": [["Ag", "2a", 0, 0, 0], ["Ag", "4i", 0.2778, 0, 0.847], ["Zn", "4i", 0.4317, 0, 0.2855], ["Ga", "4i", 0.1387, 0, 0.4269]], "relaxed_in": "r²SCAN", "before_relaxation": {"source": "a calculated one from the Alexandria database", "space_group": "C2/m", "cell": {"a": 10.837, "b": 3.406, "c": 6.731, "beta": 107.05}, "sites": [["Ag", "2a", 0, 0, 0], ["Ag", "4i", 0.2743, 0, 0.844], ["Zn", "4i", 0.434, 0, 0.2817], ["Ga", "4i", 0.1393, 0, 0.4261]]}}, "values": {"formation_energy_eV_per_atom": 0.016, "energy_above_hull_meV_per_atom": 51, "cohesive_energy_eV_per_atom": 2.45, "band_gap_eV": 0.0, "states_at_fermi_level_per_eV_per_atom": 0.29, "unenhanced_sommerfeld_coefficient_mJ_per_K2_per_mol_of_atoms": 0.68, "density_g_per_cm3": 8.66, "volume_Å3_per_atom": 16.26, "magnetic_order": "none", "dimensions_of_bonding": 3, "is_polar": false, "nearest_neighbours_Å": {"Ag–Ga": 2.68, "Zn–Zn": 2.72}, "neighbours": {"Ag1": "2 Ga at 2.72 Å, 4 Zn at 2.81 Å and 6 Ag (4 at 2.89 and 2 at 3.08 Å) [cuboctahedron]", "Ag2": "3 Ga (1 at 2.68 and 2 at 2.85 Å), 3 Zn (2 at 2.77 and 1 at 2.82 Å) and 6 Ag (2 at 2.84, 2 at 2.89 and 2 at 3.08 Å) [cuboctahedron]", "Zn": "3 Zn (1 at 2.72 and 2 at 3.08 Å), 4 Ga (2 at 2.75 and 2 at 2.83 Å) and 5 Ag (2 at 2.77, 2 at 2.81 and 1 at 2.82 Å) [cuboctahedron]", "Ga": "4 Ag (1 at 2.68, 1 at 2.72 and 2 at 2.85 Å), 4 Zn (2 at 2.75 and 2 at 2.83 Å) and 4 Ga (2 at 2.89 and 2 at 3.08 Å) [cuboctahedron]"}, "lowest_mixture_of_other_formulas": [{"formula": "Ag6Zn7", "space_group": "R-3m", "share_of_atoms": 0.422, "formation_energy_eV_per_atom": -0.052, "structure_is_from": "Alexandria"}, {"formula": "Ag4ZnGa", "space_group": "Pnma", "share_of_atoms": 0.351, "formation_energy_eV_per_atom": -0.036, "structure_is_from": "Alexandria"}, {"formula": "Ga", "share_of_atoms": 0.227}], "energy_above_that_mixture_meV_per_atom": 51}, "notes_on_the_results": {"notes": ["DFT reaches this structure both by itself and after a learned potential has taken the relaxation's first steps. No distortion of lower symmetry was looked for, except any that an order of spins or orbitals brings, so the crystal may be unstable against one.", "No lower state came from starting with parallel spins."]}, "run_times": {"relaxation_and_ground_state": ["The learned potential PET-MAD, first guess at the structure, which DFT may not use (7 atoms): 15 s on 4 vCPUs (AMD EPYC).", "r²SCAN single point, 5 runs (7 atoms): from 9 s (324 k-points, light settings) to 18 s (324 k-points, spin-polarised, light settings) on 4 vCPUs (AMD EPYC), summing to 73 s.", "r²SCAN single point (7 atoms, 864 k-points): 10 s on 16 vCPUs (AMD EPYC).", "r²SCAN relaxation, 4 runs (7 atoms): from 12 s (384 k-points, 4 steps) to 18 s (392 k-points, 11 steps) on 16 vCPUs (AMD EPYC), summing to 64 s.", "r²SCAN relaxation (7 atoms, 120 k-points, 5 steps): 10 s on 4 vCPUs (AMD EPYC).", "r²SCAN single point with band energies (7 atoms, 432 k-points, bands at 514 k-points): 11 s on 16 vCPUs (AMD EPYC).", "Together these used 29 vCPU-minutes."]}}